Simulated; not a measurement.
{"formula": "AgInSeS", "space_group": "Cc", "property": "Seebeck coefficient against doping and temperature", "of": {"carriers": "holes"}, "method": {"name": "Boltzmann equation at a constant relaxation time, on HSE06's bands with spin–orbit coupling, as our own script fitted them to its levels and r²SCAN's", "program": "The DFT code and BoltzTraP2 26.3.1", "known_error": "In our tests on 16 doped crystals with gaps under 1 eV in r²SCAN, it missed 66 measured coefficients by 20 μV/K in the median, and nine in ten by under 70."}, "notes": ["BoltzTraP2 interpolated the bands from 361 k-points that symmetry leaves distinct, and misses further points near the edges by about 1 meV.", "Each mass is that of one parabolic band with as many holes and the same conductivity or Seebeck coefficient.", "The values without an axis are for grains of all orientations side by side. In so low a symmetry the axes are the conductivity's principal ones, which are found anew at each doping and temperature.", "While one sign of carrier conducts, the coefficient depends on how the relaxation time changes with energy, and not on its length. The second set of values has scattering in proportion to the density of states, which in doped crystals missed measurements by more, nearly always falling short, and sometimes had the wrong sign.", "Doping only moves the Fermi level in the static crystal's bands, which is crude at 10²¹ per cm³. Phonon drag and polarons are left out, and whether the crystal can be so doped or so heated isn't calculated.", "The remaining notes are on the crystal's structure and ground state.", "r²SCAN+rVV10 puts Cu's and Ag's filled d levels too high, so such a compound's gap is typically 0.6 to 1.1 eV too narrow, and can close."], "caution": "Some of these results are doubtful; see the notes after them.", "values": {"net_doping_per_cm3": [1e+18, 1e+19, 1e+20, 1e+21], "seebeck_coefficient_microvolt_per_K": {"300 K": [453, 267, 132, 60], "600 K": [611, 416, 240, 112], "900 K": [697, 501, 311, 151]}, "seebeck_coefficient_with_scattering_by_density_of_states_microvolt_per_K": {"300 K": [352, 166, 43, 15], "600 K": [482, 288, 119, 34], "900 K": [526, 370, 186, 59]}, "seebeck_coefficient_by_axis_microvolt_per_K": {"best conducting": {"300 K": [425, 238, 116, 61], "600 K": [586, 391, 224, 114], "900 K": [682, 487, 319, 153]}, "second": {"300 K": [486, 297, 146, 59], "600 K": [633, 436, 252, 110], "900 K": [708, 512, 301, 148]}, "third": {"300 K": [479, 290, 140, 62], "600 K": [622, 426, 244, 113], "900 K": [701, 506, 314, 152]}}, "conductivity_over_relaxation_time_1e18_per_ohm_m_s": {"300 K": [0.044, 0.42, 3.4, 26], "600 K": [0.033, 0.33, 3.0, 24], "900 K": [0.027, 0.27, 2.6, 22]}, "conductivity_over_relaxation_time_by_axis_1e18_per_ohm_m_s": {"best conducting": {"300 K": [0.067, 0.62, 4.1, 30], "600 K": [0.039, 0.39, 3.4, 28], "900 K": [0.029, 0.29, 2.8, 25]}, "second": {"300 K": [0.035, 0.34, 3.3, 26], "600 K": [0.032, 0.32, 3.1, 24], "900 K": [0.029, 0.29, 2.8, 22]}, "third": {"300 K": [0.032, 0.31, 2.9, 22], "600 K": [0.027, 0.27, 2.6, 21], "900 K": [0.023, 0.23, 2.2, 19]}}, "undoped_seebeck_coefficient_microvolt_per_K": {"900 K": -499}, "undoped_seebeck_coefficient_with_scattering_by_density_of_states_microvolt_per_K": {"900 K": -683}, "undoped_seebeck_coefficient_by_axis_microvolt_per_K": {"best conducting": {"900 K": -491}, "second": {"900 K": -489}, "third": {"900 K": -519}}, "undoped_conductivity_over_relaxation_time_1e18_per_ohm_m_s": {"900 K": 0.0026}, "undoped_conductivity_over_relaxation_time_by_axis_1e18_per_ohm_m_s": {"best conducting": {"900 K": 0.0027}, "second": {"900 K": 0.0027}, "third": {"900 K": 0.0024}}, "undoped_carriers_of_each_sign_per_cm3": {"900 K": 1.4e+16}, "fermi_level_below_the_valence_band_top_eV": {"300 K": [-0.07, 0.0, 0.09, 0.25], "600 K": [-0.21, -0.09, 0.04, 0.23], "900 K": [-0.4, -0.22, -0.03, 0.2]}, "conductivity_mass_in_electron_masses": {"300 K": [0.63, 0.66, 0.82, 1.1], "600 K": [0.86, 0.86, 0.93, 1.2], "900 K": [1.0, 1.0, 1.1, 1.3]}, "seebeck_mass_in_electron_masses": {"300 K": [0.73, 0.78, 1.1, 2.0], "600 K": [1.2, 1.3, 1.4, 2.1], "900 K": [1.6, 1.6, 1.7, 2.1]}, "highest_power_factor_over_relaxation_time_1e10_W_per_m_K2_s": {"300 K": 9.4, "600 K": 31, "900 K": 50}, "doping_at_that_power_factor_per_cm3": {"300 K": 1e+21, "600 K": 1e+21, "900 K": 1e+21}, "seebeck_coefficient_at_that_power_factor_microvolt_per_K": {"300 K": 60, "600 K": 112, "900 K": 151}, "with_a_coefficient_of_at_least_100_microvolt_per_K": {"highest_power_factor_over_relaxation_time_1e10_W_per_m_K2_s": {"300 K": 8.0}, "doping_at_that_power_factor_per_cm3": {"300 K": 3e+20}, "seebeck_coefficient_at_that_power_factor_microvolt_per_K": {"300 K": 100}}, "gap_of_these_bands_eV": 1.22}, "structure": {"cell": {"a": 8.453, "b": 8.481, "c": 7.111, "beta": 126.01}, "sites": [["Ag", "4a", 0, 0.1519, 0], ["In", "4a", 0.0113, 0.3753, 0.504], ["Se", "4a", 0.1328, 0.1187, 0.746], ["S", "4a", 0.1329, 0.3884, 0.2602]], "relaxed_in": "r²SCAN+rVV10", "starting_structure": "a calculated one from the Open Quantum Materials Database"}, "ground_state": {"method": "r²SCAN+rVV10", "program": "dft", "energy_above_hull_meV_per_atom": 5, "magnetic_order": "none"}, "notes_on_the_results": {"notes": ["The bands are r²SCAN's, corrected by a fit to HSE06's own levels at 46 k-points. Near the edges the fit misses a point that is left out of it by about 4 meV, on average.", "The bands have a gap of 1.22 eV, against a gap of 0.64 eV in r²SCAN with spin–orbit coupling.", "Within 0.3 eV of their top, the valence bands have maxima at Γ (one valley), at Γ (one valley, 0.15 eV lower) and at Γ (one valley, 0.27 eV lower).", "At 900 K and light doping, the undoped crystal's own electrons and holes shrink the second set's values, which then hang on the gap.", "The undoped values hang on the gap, and the coefficient above all on the assumption that electrons and holes have the same relaxation time. At 900 K they hold only for a perfect crystal, since a real one's defects can outnumber so few carriers. At 300 and 600 K the gap is too wide for the sums to give them.", "The highest power factor is sought among the dopings of 10¹⁷ to 10²¹ per cm³ that give the coefficient the carriers' own sign, and leave the Fermi level within 0.5 eV of the gap. At 300, 600 and 900 K it is still rising at one of those limits. At 300 K its coefficient is under 100 μV/K in size, so the carriers' own conduction of heat would leave a poor thermoelectric."]}, "run_times": {"this_property": ["r²SCAN single point, 2 runs (8 atoms): 11 s (48 k-points) and 23 s (200 k-points) on 4 vCPUs (AMD EPYC).", "r²SCAN single point with band energies (8 atoms, 120 k-points, bands at 172 k-points): 20 s on 16 vCPUs (AMD EPYC).", "r²SCAN single point with band energies (8 atoms, 120 k-points, bands at 5 k-points): 19 s on 4 vCPUs (AMD EPYC).", "r²SCAN+SOC single point with band energies, 6 runs (8 atoms, 100 k-points): from 19 s (bands at 8 k-points) to 49 s (bands at 133 k-points) on 16 vCPUs (AMD EPYC), summing to 3.4 min.", "Gaussian-process model of a hybrid's correction to the bands, 3 runs: 2 to 3 s each on 4 vCPUs (AMD EPYC), summing to 7 s.", "HSE06+SOC single point with band energies, 2 runs (8 atoms, 16 k-points, light settings): 3.3 min (bands at 17 k-points) and 7.7 min (bands at 21 k-points) on 16 vCPUs.", "BoltzTraP2, band interpolation and Boltzmann transport (8 atoms, 10 bands, 361 irreducible k-points): 23 s on 4 vCPUs (AMD EPYC).", "BoltzTraP2, band interpolation and search for valleys (8 atoms, 10 bands, 361 irreducible k-points): 21 s on 4 vCPUs (AMD EPYC).", "Together these used 4.0 vCPU-hours."]}}